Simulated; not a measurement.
{"material": "Cmcm YGe₃(001) on P6₃/mmc CrSb(0001)", "family": "joints between two conductors", "design": {"substrate": "CrSb", "film": "YGe3", "fit": 1}, "method": "One abrupt interface between two stoichiometric slabs in vacuum, at 0 K, with the film strained to the substrate. Indices are on the axes of each space group's standard setting. Each crystal was relaxed beforehand in r²SCAN+rVV10 in VASP. The learned potential PET-MAD ranked its faces and endings, and with D3 chose the arrangement, and but for magnetic metals and some other magnets set the film's thinning and inner displacements and each slab's far face, which DFT holds as they are. r²SCAN+rVV10 in our DFT code (PAW, 480 eV, dipole correction) relaxed up to 6 Å on each side of the interface, and the same atoms of each slab alone, for up to three pairs of endings. The values are those of the pair with the highest work of separation less the cost of its two cuts, which is the potential's less what the bare slabs gain in DFT.", "check_against_measurements": {"summary": "The works were compared with published values for 30 pairs. The 6 pairs of solid elements, whose values rest on estimated surface energies, were 0.27 J/m² off (root mean square), but the 24 of a metal on a carbide, nitride or boride, mostly measured as liquid drops and then raised by 28% (the median by which the solid metals' calculated surface energies exceed their liquids' measured surface tensions), were 1.3 J/m² too high on average, and their differences hardly beat predicting none (1.15 against 1.26 J/m²). The work functions of 41 faces, nearly all of elements, were 0.31 eV off, and 0.11 eV too low on average. Works between other compounds, and the distance, are unchecked. About a fifth of the library was added after this comparison: most of its magnets, ordered alloys and semimetals, every crystal of over 24 atoms, and those with Pr, Nd or a noble gas.", "properties": {"work of separation": {"bar": "missed, with an error in a change of 1.18 J/m², against a bar of 0.45 and 1.44 for predicting no change", "least_change_taken_as_resolved": "1.45 J/m²"}, "contact potential": {"bar": "missed, with an error in a change of 0.41 eV, against a bar of 0.30 and 0.82 for predicting no change", "least_change_taken_as_resolved": "0.45 eV"}}}, "warnings": ["r²SCAN often makes a magnetic metal's moments too large, as it may CrSb's.", "Nothing tests how far the two crystals would react in time, or whether this interface could be grown. Other faces, endings or oxygen contents can give very different values."], "substrate": {"formula": "CrSb", "space_group": "P6_3/mmc", "lattice_lengths_A": [4.161, 4.161, 5.501], "face": "(0001)", "cells_in_the_ending": 1, "outer_planes_before_relaxing": "Cr, Sb at 1.4 Å, Cr at 2.8 Å", "on_the_relaxed_bare_face": "each element's outermost atom lies at a depth of 0.0 Å for Cr and 1.3 Å for Sb", "space_group_note": "The group is that without the spins. The cell was relaxed in a magnetic order of lower symmetry.", "bare_work_function_eV": 3.47}, "film": {"formula": "YGe3", "space_group": "Cmcm", "lattice_lengths_A": [3.998, 21.045, 3.886], "face": "(001)", "cells_in_the_ending": 1, "outer_planes_before_relaxing": "YGe₃, YGe₃ at 1.9 Å", "on_the_relaxed_bare_face": "each element's outermost atom lies at a depth of 0.0 Å for Ge and 0.1 Å for Y", "note": "The lattice lengths are the unstrained crystal's, and the bare levels the strained film's.", "bare_work_function_eV": 4.21}, "fit": "1 cell of YGe₃(001) on 3 of CrSb(0001), with [100] along [11-20], in 45.0 Å² and 54 atoms; the film is strained by +4.1% and +2.7% in the plane and −1.9% along its normal", "values": {"work_of_separation_J_per_m2": 2.5, "shortest_distance_across_A": 2.58, "contact_potential_eV": 0.74}, "standard_errors": {}, "definitions": {"work_of_separation_J_per_m2": "The energy to part the interface into two relaxed slabs, with the film still strained.", "shortest_distance_across_A": "The shortest distance between an atom of the substrate and one of the film.", "contact_potential_eV": "The film's work function less the substrate's, on the bare faces that join."}, "search": ["the learned potential PET-MAD, with D3's dispersion, relaxed 32 placings of 2 pairs of endings, and has a work of separation of 3.67 J/m² for this one", "CrSb ends, before relaxing and in one cell of its face, in Cr, Sb at 1.4 Å, Cr at 2.8 Å", "YGe₃ ends, before relaxing and in one cell of its face, in YGe₃, YGe₃ at 1.9 Å", "the potential has no spin, and was given V in place of Cr", "in the search, magnetic CrSb kept its bulk's structure throughout"], "other_endings": [], "bonding": "shortest distance across 2.58 Å (Ge–Cr, the film's atom first); contacts within 1.17 times their covalent radii and 0.7 Å of both atoms' shortest: Ge–Cr 22.2 per nm² at 2.58–3.00 Å, Y–Cr 4.4 per nm² at 2.88 Å, Ge–Sb 2.2 per nm² at 2.93 Å, Y–Sb 2.2 per nm² at 3.37 Å", "magnetism": ["bulk CrSb is antiferromagnetic, with 3.4 µB on Cr, which came lowest from 6 collinear starts in VASP's r²SCAN before it was relaxed, by 107 meV for each magnetic atom; longer and non-collinear orders weren't tried, and the real crystal's may differ", "in our DFT code's spheres, which differ from VASP's, its magnetic atoms nearest the interface have 3.1 to 3.5 µB on Cr, against 3.9 µB on Cr at the bare face; inside the slab they have 3.2 µB on Cr", "CrSb's cells are counted as magnetic ones, and its slab's moments needn't cancel", "with spins started as in the bulk, the joined cell has 8.6 µB, and its parts 12.1"], "moments_of_the_structures_atoms_bohr_magnetons": [-0.28, 3.17, 0.03, -3.26, -0.02, 3.2, -0.0, -3.25, 0.02, 3.47, -0.28, 3.17, 0.03, -3.26, -0.01, 3.15, 0.0, -3.0, 0.03, 3.27, -0.28, 3.17, 0.03, -3.26, -0.01, 3.2, 0.0, -3.17, -0.01, 3.09, 0.0, 0.0, -0.0, 0.0, 0.0, 0.0, -0.0, -0.0, -0.0, 0.0, -0.0, 0.0, -0.01, 0.0, 0.01, 0.01, -0.02, 0.01, -0.03, -0.0, -0.0, -0.11, -0.06, -0.12], "structure": {"cell_A": [[4.161, 0.0, 0.0], [-2.08, 10.81, 0.0], [0.0, 0.0, 38.4]], "symbols": "Sb Cr Sb Cr Sb Cr Sb Cr Sb Cr Sb Cr Sb Cr Sb Cr Sb Cr Sb Cr Sb Cr Sb Cr Sb Cr Sb Cr Sb Cr Y Ge Ge Ge Y Ge Ge Ge Y Ge Ge Ge Y Ge Ge Ge Y Ge Ge Ge Y Ge Ge Ge", "substrate_atoms": 30, "positions_from_the_learned_potential_A": [[2.08, 1.2, 7.36], [0.0, 0.0, 8.73], [-0.0, 2.4, 10.11], [0.0, 0.0, 11.48], [2.08, 1.2, 12.86], [0.0, 0.0, 14.23], [-0.0, 2.4, 15.61], [0.0, 0.0, 16.99], [2.08, 1.2, 18.36], [0.0, 0.0, 19.74], [-0.0, 4.8, 7.36], [2.08, 3.6, 8.73], [2.08, 6.01, 10.11], [2.08, 3.6, 11.48], [-0.0, 4.8, 12.86], [2.08, 3.6, 14.23], [2.08, 6.01, 15.61], [2.08, 3.6, 16.99], [-0.0, 4.8, 18.36], [2.08, 3.6, 19.74], [2.08, 8.41, 7.36], [-0.0, 7.21, 8.73], [-0.0, 9.61, 10.11], [-0.0, 7.21, 11.48], [2.08, 8.41, 12.86], [-0.0, 7.21, 14.23], [-0.0, 9.61, 15.61], [-0.0, 7.21, 16.99], [2.08, 8.41, 18.36], [-0.0, 7.21, 19.74], [-0.0, 7.47, 30.8], [2.07, 5.3, 31.04], [2.08, 9.69, 30.66], [-0.01, 1.3, 30.55], [-0.01, 3.97, 29.1], [2.08, 6.49, 28.9], [2.07, 1.66, 28.9], [0.01, 9.95, 29.01], [-0.01, 7.56, 26.99], [2.07, 4.91, 27.0], [2.07, 9.87, 26.84], [0.0, 1.56, 26.96], [-0.0, 3.9, 25.14], [2.08, 6.66, 25.16], [2.08, 1.57, 25.14], [-0.01, 9.9, 25.12], [-0.01, 7.48, 23.11], [2.08, 5.08, 23.3], [2.08, 9.74, 22.5], [-0.01, 1.38, 23.05], [-0.0, 4.03, 21.61], [2.08, 6.16, 20.97], [2.07, 1.73, 21.35], [-0.0, 9.47, 20.86]], "relaxed_positions_A": [[2.08, 1.2, 7.36], [0.0, 0.0, 8.73], [0.0, 2.4, 10.11], [0.0, 0.0, 11.48], [2.08, 1.2, 12.86], [0.0, 0.0, 14.23], [-0.0, 2.38, 15.6], [0.0, -0.02, 17.05], [2.08, 1.22, 18.37], [-0.0, 0.03, 19.98], [0.0, 4.8, 7.36], [2.08, 3.6, 8.73], [2.08, 6.01, 10.11], [2.08, 3.6, 11.48], [0.0, 4.8, 12.86], [2.08, 3.6, 14.23], [2.08, 6.04, 15.6], [2.08, 3.61, 16.91], [0.0, 4.81, 18.23], [2.08, 3.7, 19.52], [2.08, 8.41, 7.36], [0.0, 7.21, 8.73], [0.0, 9.61, 10.11], [0.0, 7.21, 11.48], [2.08, 8.41, 12.86], [0.0, 7.21, 14.23], [-0.0, 9.61, 15.63], [-0.0, 7.24, 17.02], [2.08, 8.41, 18.47], [0.0, 7.13, 19.82], [0.01, 7.37, 30.78], [2.08, 5.19, 31.02], [2.09, 9.59, 30.64], [0.0, 1.2, 30.53], [-0.0, 3.86, 29.08], [2.09, 6.39, 28.88], [2.08, 1.56, 28.88], [0.02, 9.85, 28.99], [0.0, 7.46, 26.97], [2.08, 4.81, 26.98], [2.08, 9.76, 26.82], [0.01, 1.46, 26.94], [0.0, 3.78, 25.1], [2.08, 6.55, 25.14], [2.09, 1.46, 25.14], [0.01, 9.82, 25.1], [0.0, 7.42, 23.15], [2.08, 4.95, 23.27], [2.08, 9.67, 22.61], [0.0, 1.36, 22.94], [0.0, 3.98, 21.49], [2.08, 6.1, 20.98], [2.08, 1.78, 21.24], [-0.0, 9.44, 20.96]], "largest_force_eV_per_A": 0.037}, "run_times": ["structure search with the learned potential PET-MAD and D3 (54 atoms): 137 s on 16 vCPUs (AMD EPYC).", "r²SCAN+rVV10 relaxation of a slab in our DFT code, 3 runs (24 to 54 atoms): 73 to 625 s each on 16 vCPUs (Intel Xeon).", "r²SCAN+rVV10 single point of a slab in our DFT code, 3 runs (24 to 54 atoms): 18 to 634 s each on 16 vCPUs (AMD EPYC, Intel Xeon)."]}